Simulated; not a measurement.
{"material": "YGa₂ on GaN(0001)", "family": "contacts to nitride semiconductors", "design": {"semiconductor": "GaN", "face": "(0001)", "contact": "YGa2"}, "name": "YGa₂ on GaN(0001)", "semiconductor": "GaN", "semiconductor_face": "(0001)", "contact": "YGa2", "contact_structure": "relaxed from COD 1523117", "contact_space_group": "P6/mmm", "spin": "none, so any magnetic order is left out", "terminating_element": null, "segregated_element": null, "method": "Periodic cells of alternating semiconductor and contact, each with two interfaces and its own orientation of the contact, which takes the strain. The learned potential PET-MAD chose each cell's endings and arrangement. Our DFT code then relaxed all but the semiconductor's middle in r²SCAN (PAW, 480 eV). A barrier joins r²SCAN's Fermi level to the bulk's HSE06 band edges through the electrostatic potential in that middle, with spin–orbit coupling in the valence edge. It is the named face's, and the interface energy is the mean of that face's and the opposite one's. The interface energy is against the bulk semiconductor and the strained contact, whose strain energy is the learned potential's, at the chemical potentials given, which are in the middle of any range that is left free, and against the pure element for any added atoms. That with no reservoir has each cell at the potentials that favour it least, of those that the two crystals allow. A relaxation has settled once its forces are under 0.12 eV/Å and the next step promises under 0.03 eV, or once they are under 0.35 eV/Å and two steps have gained under 0.03 eV.", "check_against_measurements": {"summary": "This method failed its comparison with measurements on such contacts. Against published electron barriers of 13 contacts on GaN and AlN, it was 1.16 eV off (root mean square), though studies of n-type and p-type layers differ by more than that among themselves. Within one study, the difference between two contacts was 1.00 eV off, which is worse than the 0.42 eV of predicting none. AlGaN₂, BN, most compounds and interface energies are unchecked. That comparison came before the search was made to favour stoichiometric faces, and a rerun of most of its cases was still worse than predicting none. The calculated gaps of GaN and AlN are 3.15 and 5.61 eV, against a measured 3.43 (Liu et al., MRS Proceedings) and 6.02 (Physical Review B 82, 075208, 2010). So these values are this method's, and aren't known to be a real contact's.", "properties": {}}, "notes": ["on this polar face the barrier is rough, as the potential's slope in the semiconductor's middle is followed in a straight line to the face", "every interface is clean and at 0 K; the search lets the outer 3 to 4 Å of each crystal mix, which for a reactive metal can take up most or all of the contact, as that may be only 11 Å thick", "the search is short and can miss the lowest arrangement, and the barriers have no image lowering or band bending", "the k-mesh is shifted to leave out the zone's centre, so states at a band's very edge aren't sampled; a negative barrier means that the Fermi level lies in the band, and its size is rough", "VASP supplied the band edges' small steps from the k-mesh to the true extrema, and the spin–orbit shift", "in choosing the cells, any more or less N than a stoichiometric face has was priced at whichever end of the semiconductor's range of chemical potentials favours it least", "the search could add or remove outer atoms, so the element that meets the contact needn't be the one that usually ends this face"], "caution": "Some of these results are doubtful; see the notes after them.", "electron_barrier_eV": 1.08, "hole_barrier_eV": 2.07, "hse06_band_gap_eV": 3.15, "interface_energy_J_per_m2": 1.25, "interface_energy_with_no_reservoir_J_per_m2": 2.06, "values_are": "means over the cells", "cells_without_a_result": 0, "barrier_standard_error_eV": 0.14, "barrier_standard_error_is": "from the 0.27 eV by which such a contact's cells usually scatter", "chemical_potentials_against_the_elements_eV": {"Ga": -0.59, "N": -0.72, "Y": -1.18}, "cells": [{"contact_face": "(11-20)", "contact_strains_percent": [1.9, 1.0], "area_angstrom2": 61.6, "formula": "Ga85N63Y16", "electron_barrier_eV": 1.13, "hole_barrier_eV": 2.02, "interface_energy_J_per_m2": 1.19, "rough_electron_barrier_at_the_opposite_face_eV": 1.15, "depth_of_the_deepest_atom_whose_bonding_differs_from_the_bulks_angstrom": 5.2, "k_mesh": [4, 4, 1], "largest_force_eV_per_angstrom": 0.086, "relaxation_settled": true, "thickest_mixed_layer_angstrom": 1.5, "contact_atoms": 40, "contact_atoms_over_3.6_angstrom_from_the_semiconductors": 27, "structure_from_the_learned_potential": {"lattice_angstrom": [[-1.594, 8.284, 0.0], [-6.377, -5.523, 0.0], [-0.804, 1.306, 38.169]], "species": ["Y", "Y", "Ga", "Ga", "Ga", "Ga", "Ga", "Ga", "Y", "Y", "N", "N", "N", "N", "N", "N", "N", "Y", "Ga", "Ga", "Ga", "Ga", "Ga", "Ga", "N", "N", "N", "N", "N", "N", "N", "Ga", "Ga", "Ga", "Ga", "Ga", "Ga", "Ga", "N", "N", "N", "N", "N", "N", "N", "Ga", "Ga", "Ga", "Ga", "Ga", "Ga", "Ga", "N", "N", "N", "N", "N", "N", "N", "Ga", "Ga", "Ga", "Ga", "Ga", "Ga", "Ga", "N", "N", "N", "N", "N", "N", "N", "Ga", "Ga", "Ga", "Ga", "Ga", "Ga", "Ga", "N", "N", "N", "N", "N", "N", "N", "Ga", "Ga", "Ga", "Ga", "Ga", "Ga", "Ga", "N", "N", "N", "N", "N", "N", "N", "Ga", "Ga", "Ga", "Ga", "Ga", "Ga", "Ga", "N", "N", "Ga", "N", "Ga", "Ga", "N", "Ga", "N", "Ga", "N", "Ga", "Ga", "N", "N", "N", "Ga", "Ga", "Ga", "N", "N", "Ga", "Ga", "N", "Ga", "N", "N", "Y", "Ga", "Ga", "Y", "Y", "Ga", "Y", "Y", "Ga", "Ga", "Ga", "Y", "Y", "Ga", "Ga", "Ga", "Ga", "Y", "Y", "Ga", "Ga", "Ga", "Ga", "Y", "Y", "Ga", "Ga", "Ga", "Ga"], "cartesian_positions_angstrom": [[-4.966, 4.466, -15.069], [-4.303, 0.28, -14.77], [-1.588, -1.223, -14.522], [-2.458, 2.819, -14.553], [-6.963, 1.912, -14.394], [-6.272, -2.164, -14.397], [-4.862, 2.852, -12.707], [-4.592, -3.101, -12.687], [-1.801, 5.184, -12.538], [-1.347, 0.989, -12.353], [-2.902, 0.179, -10.968], [-6.698, 0.114, -10.904], [-4.754, -2.953, -10.809], [-4.774, 2.682, -10.763], [-0.044, 0.076, -10.74], [-3.173, 5.469, -10.697], [-1.528, 2.826, -10.767], [-4.778, -0.789, -10.351], [-6.475, 1.876, -10.17], [-4.735, 4.545, -10.092], [-1.562, -0.963, -10.093], [-3.116, 1.896, -10.091], [-6.35, -3.658, -9.981], [-1.613, 4.584, -9.887], [-6.378, 1.834, -8.175], [-4.787, 4.592, -8.133], [-1.6, -0.925, -8.134], [-3.181, 1.848, -8.14], [-4.779, -0.91, -8.078], [-6.366, -3.67, -8.069], [-1.588, 4.597, -8.005], [-4.795, 2.754, -7.49], [-7.964, 2.746, -7.479], [-3.188, 0.003, -7.467], [-4.765, -2.739, -7.451], [-3.212, 5.529, -7.451], [-6.349, 0.018, -7.439], [-1.596, 2.743, -7.42], [-4.777, -2.764, -5.504], [-6.375, 0.01, -5.497], [-3.18, 0.006, -5.516], [-4.783, 2.757, -5.533], [0.003, -0.004, -5.526], [-1.595, 2.756, -5.489], [-3.196, 5.525, -5.508], [-6.371, -3.687, -4.867], [-1.594, 4.608, -4.868], [-4.777, -0.918, -4.871], [-6.375, 1.847, -4.865], [-1.591, -0.917, -4.868], [-3.194, 1.84, -4.864], [-4.782, 4.596, -4.867], [-6.377, -3.682, -2.917], [-1.594, 4.602, -2.917], [-4.783, -0.92, -2.917], [-6.377, 1.841, -2.917], [-1.594, -0.92, -2.917], [-3.188, 1.841, -2.917], [-4.783, 4.602, -2.917], [-4.783, -2.761, -2.277], [-6.377, 0.0, -2.277], [-3.188, 0.0, -2.277], [-4.783, 2.761, -2.277], [0.0, 0.0, -2.277], [-1.594, 2.761, -2.277], [-3.188, 5.522, -2.277], [-4.783, -2.761, -0.32], [-6.377, 0.0, -0.32], [-3.188, 0.0, -0.32], [-4.783, 2.761, -0.32], [0.0, 0.0, -0.32], [-1.594, 2.761, -0.32], [-3.188, 5.522, -0.32], [-6.377, -3.682, 0.32], [-1.594, 4.602, 0.32], [-4.783, -0.92, 0.32], [-6.377, 1.841, 0.32], [-1.594, -0.92, 0.32], [-3.188, 1.841, 0.32], [-4.783, 4.602, 0.32], [-6.377, -3.682, 2.277], [-1.594, 4.602, 2.277], [-4.783, -0.92, 2.277], [-6.377, 1.841, 2.277], [-1.594, -0.92, 2.277], [-3.188, 1.841, 2.277], [-4.783, 4.602, 2.277], [-4.783, -2.761, 2.917], [-6.377, 0.0, 2.917], [-3.188, 0.0, 2.917], [-4.783, 2.761, 2.917], [0.0, 0.0, 2.917], [-1.594, 2.761, 2.917], [-3.188, 5.522, 2.917], [-4.777, -2.744, 4.892], [-6.394, -0.007, 4.898], [-3.203, -0.0, 4.894], [-4.79, 2.76, 4.893], [0.034, -0.006, 4.89], [-1.585, 2.728, 4.865], [-3.219, 5.537, 4.86], [-6.341, -3.69, 5.494], [-1.626, 4.587, 5.518], [-4.802, -0.91, 5.552], [-6.359, 1.818, 5.568], [-1.581, -0.892, 5.467], [-3.201, 1.84, 5.492], [-4.803, 4.596, 5.512], [-6.319, -3.619, 7.489], [-6.304, 1.854, 7.56], [-3.088, 0.015, 8.083], [-4.722, 4.617, 7.516], [-2.996, 5.45, 7.712], [-1.538, 2.931, 7.748], [-4.754, -0.874, 7.53], [-6.316, -5.48, 8.142], [-1.498, -0.934, 7.446], [-4.706, -2.709, 8.202], [-3.119, 1.881, 7.476], [-6.234, 0.084, 8.376], [-4.687, 2.792, 8.232], [-1.558, 4.612, 8.668], [-6.258, -5.444, 10.073], [-4.711, -2.654, 10.144], [-1.461, -0.676, 10.903], [-4.565, -0.853, 10.903], [-3.14, 1.727, 10.918], [-4.598, 2.772, 10.19], [-6.137, 0.122, 10.393], [-1.429, 4.638, 10.598], [-6.166, -3.679, 10.915], [-3.018, 0.017, 9.99], [-6.262, 1.968, 10.95], [-1.478, 2.789, 11.18], [-2.755, 5.749, 11.406], [-4.724, 4.659, 11.462], [-3.261, -0.132, 12.95], [-6.783, 3.44, 13.146], [-1.46, 2.259, 13.396], [-2.236, 6.446, 13.471], [-3.178, 4.156, 15.064], [-5.096, 1.625, 15.181], [-4.289, -2.533, 15.223], [-2.386, -0.005, 15.257], [-6.994, -0.943, 15.134], [0.086, 0.428, 15.314], [-1.504, 2.331, 17.28], [-2.339, 6.413, 17.31], [-6.67, 3.527, 17.358], [-5.952, -0.619, 17.306], [-4.268, 3.831, 17.237], [-3.553, -0.306, 17.328], [-5.118, 1.6, 19.372], [-4.298, -2.531, 19.373], [-2.319, 0.144, 19.34], [-3.116, 4.205, 19.341], [0.083, 0.347, 19.402], [-0.714, 4.521, 19.415], [-2.323, 6.43, 21.515], [-1.517, 2.302, 21.5], [-5.943, -0.648, 21.526], [-6.75, 3.435, 21.509], [-3.462, -0.181, 21.429], [-4.286, 3.787, 21.403]]}, "structure_relaxed_in_r2scan": {"lattice_angstrom": [[-1.594, 8.284, 0.0], [-6.377, -5.523, 0.0], [-0.778, 1.272, 38.195]], "species": ["Y", "Y", "Ga", "Ga", "Ga", "Ga", "Ga", "Ga", "Y", "Y", "N", "N", "N", "N", "N", "N", "N", "Y", "Ga", "Ga", "Ga", "Ga", "Ga", "Ga", "N", "N", "N", "N", "N", "N", "N", "Ga", "Ga", "Ga", "Ga", "Ga", "Ga", "Ga", "N", "N", "N", "N", "N", "N", "N", "Ga", "Ga", "Ga", "Ga", "Ga", "Ga", "Ga", "N", "N", "N", "N", "N", "N", "N", "Ga", "Ga", "Ga", "Ga", "Ga", "Ga", "Ga", "N", "N", "N", "N", "N", "N", "N", "Ga", "Ga", "Ga", "Ga", "Ga", "Ga", "Ga", "N", "N", "N", "N", "N", "N", "N", "Ga", "Ga", "Ga", "Ga", "Ga", "Ga", "Ga", "N", "N", "N", "N", "N", "N", "N", "Ga", "Ga", "Ga", "Ga", "Ga", "Ga", "Ga", "N", "N", "Ga", "N", "Ga", "Ga", "N", "Ga", "N", "Ga", "N", "Ga", "Ga", "N", "N", "N", "Ga", "Ga", "Ga", "N", "N", "Ga", "Ga", "N", "Ga", "N", "N", "Y", "Ga", "Ga", "Y", "Y", "Ga", "Y", "Y", "Ga", "Ga", "Ga", "Y", "Y", "Ga", "Ga", "Ga", "Ga", "Y", "Y", "Ga", "Ga", "Ga", "Ga", "Y", "Y", "Ga", "Ga", "Ga", "Ga"], "cartesian_positions_angstrom": [[-5.007, 4.491, -15.06], [-4.348, 0.304, -14.745], [-1.631, -1.265, -14.498], [-2.469, 2.797, -14.528], [-7.0, 1.968, -14.413], [-6.285, -2.117, -14.384], [-4.849, 2.859, -12.721], [-4.616, -3.135, -12.67], [-1.798, 5.19, -12.547], [-1.351, 0.979, -12.359], [-2.903, 0.173, -10.955], [-6.704, 0.112, -10.89], [-4.76, -2.96, -10.79], [-4.773, 2.679, -10.772], [-0.045, 0.069, -10.729], [-3.179, 5.465, -10.682], [-1.532, 2.828, -10.764], [-4.783, -0.792, -10.38], [-6.471, 1.875, -10.173], [-4.739, 4.538, -10.092], [-1.563, -0.969, -10.086], [-3.118, 1.895, -10.095], [-6.362, -3.66, -9.982], [-1.623, 4.582, -9.888], [-6.381, 1.837, -8.162], [-4.788, 4.59, -8.123], [-1.601, -0.925, -8.116], [-3.182, 1.848, -8.13], [-4.782, -0.911, -8.092], [-6.372, -3.672, -8.063], [-1.59, 4.595, -7.999], [-4.796, 2.752, -7.489], [-7.965, 2.746, -7.479], [-3.191, 0.001, -7.472], [-4.767, -2.741, -7.459], [-3.213, 5.526, -7.451], [-6.351, 0.016, -7.446], [-1.6, 2.743, -7.42], [-4.779, -2.763, -5.504], [-6.375, 0.007, -5.496], [-3.183, 0.005, -5.513], [-4.784, 2.758, -5.526], [0.002, -0.004, -5.52], [-1.596, 2.755, -5.485], [-3.196, 5.524, -5.502], [-6.372, -3.687, -4.87], [-1.595, 4.606, -4.87], [-4.778, -0.919, -4.873], [-6.376, 1.844, -4.868], [-1.594, -0.917, -4.871], [-3.195, 1.839, -4.866], [-4.785, 4.596, -4.87], [-6.377, -3.682, -2.917], [-1.594, 4.602, -2.917], [-4.783, -0.92, -2.917], [-6.377, 1.841, -2.917], [-1.594, -0.92, -2.917], [-3.188, 1.841, -2.917], [-4.783, 4.602, -2.917], [-4.783, -2.761, -2.277], [-6.377, 0.0, -2.277], [-3.188, 0.0, -2.277], [-4.783, 2.761, -2.277], [0.0, 0.0, -2.277], [-1.594, 2.761, -2.277], [-3.188, 5.522, -2.277], [-4.783, -2.761, -0.32], [-6.377, 0.0, -0.32], [-3.188, 0.0, -0.32], [-4.783, 2.761, -0.32], [0.0, 0.0, -0.32], [-1.594, 2.761, -0.32], [-3.188, 5.522, -0.32], [-6.377, -3.682, 0.32], [-1.594, 4.602, 0.32], [-4.783, -0.92, 0.32], [-6.377, 1.841, 0.32], [-1.594, -0.92, 0.32], [-3.188, 1.841, 0.32], [-4.783, 4.602, 0.32], [-6.377, -3.682, 2.277], [-1.594, 4.602, 2.277], [-4.783, -0.92, 2.277], [-6.377, 1.841, 2.277], [-1.594, -0.92, 2.277], [-3.188, 1.841, 2.277], [-4.783, 4.602, 2.277], [-4.783, -2.761, 2.917], [-6.377, 0.0, 2.917], [-3.188, 0.0, 2.917], [-4.783, 2.761, 2.917], [0.0, 0.0, 2.917], [-1.594, 2.761, 2.917], [-3.188, 5.522, 2.917], [-4.777, -2.74, 4.886], [-6.393, -0.007, 4.887], [-3.201, 0.001, 4.889], [-4.789, 2.761, 4.888], [0.036, -0.002, 4.886], [-1.583, 2.722, 4.837], [-3.226, 5.542, 4.832], [-6.347, -3.68, 5.498], [-1.636, 4.58, 5.549], [-4.806, -0.904, 5.558], [-6.359, 1.813, 5.572], [-1.578, -0.9, 5.467], [-3.19, 1.846, 5.494], [-4.796, 4.602, 5.512], [-6.316, -3.597, 7.489], [-6.301, 1.853, 7.563], [-3.07, 0.016, 8.082], [-4.714, 4.626, 7.507], [-2.943, 5.424, 7.688], [-1.537, 2.999, 7.731], [-4.754, -0.856, 7.539], [-6.313, -5.466, 8.139], [-1.484, -0.938, 7.44], [-4.695, -2.694, 8.203], [-3.106, 1.887, 7.471], [-6.241, 0.088, 8.423], [-4.681, 2.794, 8.219], [-1.567, 4.621, 8.764], [-6.223, -5.426, 10.069], [-4.69, -2.633, 10.153], [-1.42, -0.641, 10.926], [-4.519, -0.833, 10.907], [-3.107, 1.753, 10.9], [-4.569, 2.799, 10.182], [-6.092, 0.155, 10.439], [-1.393, 4.668, 10.659], [-6.136, -3.664, 10.925], [-2.974, 0.03, 9.988], [-6.232, 2.003, 10.961], [-1.446, 2.8, 11.209], [-2.75, 5.777, 11.448], [-4.693, 4.663, 11.45], [-3.291, -0.089, 12.971], [-6.753, 3.445, 13.146], [-1.461, 2.26, 13.402], [-2.212, 6.446, 13.493], [-3.164, 4.103, 15.09], [-5.086, 1.638, 15.186], [-4.298, -2.531, 15.252], [-2.365, -0.079, 15.268], [-6.964, -0.896, 15.146], [0.085, 0.486, 15.318], [-1.488, 2.319, 17.279], [-2.33, 6.416, 17.308], [-6.652, 3.382, 17.371], [-5.913, -0.728, 17.341], [-4.29, 3.944, 17.272], [-3.548, -0.188, 17.343], [-5.12, 1.594, 19.429], [-4.292, -2.535, 19.419], [-2.288, -0.022, 19.384], [-3.081, 4.074, 19.366], [0.056, 0.481, 19.423], [-0.739, 4.64, 19.436], [-2.321, 6.428, 21.61], [-1.507, 2.295, 21.581], [-5.942, -0.729, 21.548], [-6.73, 3.374, 21.518], [-3.488, -0.12, 21.468], [-4.283, 3.85, 21.436]]}}, {"contact_face": "(0001)", "contact_strains_percent": [1.0, 1.0], "area_angstrom2": 61.6, "formula": "Ga85N63Y16", "electron_barrier_eV": 1.18, "hole_barrier_eV": 1.97, "interface_energy_J_per_m2": 1.24, "rough_electron_barrier_at_the_opposite_face_eV": 0.79, "depth_of_the_deepest_atom_whose_bonding_differs_from_the_bulks_angstrom": 5.5, "k_mesh": [4, 4, 1], "largest_force_eV_per_angstrom": 0.217, "relaxation_settled": true, "thickest_mixed_layer_angstrom": 0.0, "contact_atoms": 40, "contact_atoms_over_3.6_angstrom_from_the_semiconductors": 31, "structure_from_the_learned_potential": {"lattice_angstrom": [[-1.594, 8.284, 0.0], [-6.377, -5.523, 0.0], [-3.066, 1.364, 37.783]], "species": ["Ga", "Ga", "Ga", "Ga", "Ga", "Ga", "Ga", "Ga", "Y", "Y", "Y", "Y", "N", "N", "N", "N", "N", "N", "N", "Ga", "Ga", "Ga", "Ga", "Ga", "Ga", "Ga", "N", "N", "N", "N", "N", "N", "N", "Ga", "Ga", "Ga", "Ga", "Ga", "Ga", "Ga", "N", "N", "N", "N", "N", "N", "N", "Ga", "Ga", "Ga", "Ga", "Ga", "Ga", "Ga", "N", "N", "N", "N", "N", "N", "N", "Ga", "Ga", "Ga", "Ga", "Ga", "Ga", "Ga", "N", "N", "N", "N", "N", "N", "N", "Ga", "Ga", "Ga", "Ga", "Ga", "Ga", "Ga", "N", "N", "N", "N", "N", "N", "N", "Ga", "Ga", "Ga", "Ga", "Ga", "Ga", "Ga", "N", "N", "N", "N", "N", "N", "N", "Ga", "Ga", "Ga", "Ga", "Ga", "Ga", "Ga", "Ga", "Ga", "Ga", "N", "N", "Ga", "N", "N", "N", "N", "N", "Ga", "Ga", "Ga", "Ga", "Ga", "Ga", "Ga", "N", "N", "N", "N", "N", "N", "N", "Ga", "Y", "Y", "Y", "Y", "Ga", "Ga", "Ga", "Ga", "Ga", "Ga", "Ga", "Ga", "Y", "Y", "Y", "Y", "Ga", "Ga", "Ga", "Ga", "Ga", "Ga", "Ga", "Ga", "Y", "Y", "Y", "Y"], "cartesian_positions_angstrom": [[-1.57, 3.689, -14.912], [-3.983, -3.286, -14.93], [-0.851, -0.466, -14.913], [-4.79, 0.899, -14.845], [-3.257, -0.963, -14.546], [-7.172, 0.502, -14.561], [-3.947, 3.162, -14.571], [-6.382, -3.7, -14.553], [-3.195, 5.495, -12.883], [-5.734, -1.45, -12.535], [-6.354, 2.894, -12.541], [-2.274, 1.277, -12.538], [-7.912, 2.751, -10.803], [-1.625, 2.719, -10.808], [-4.799, -2.708, -10.802], [-6.323, -0.078, -10.735], [-4.874, 2.755, -10.734], [-3.142, 0.086, -10.729], [-3.186, 5.522, -10.682], [-6.373, -3.682, -10.087], [-1.582, 4.558, -10.087], [-4.825, 4.617, -10.086], [-1.556, -0.89, -10.086], [-6.388, 1.726, -9.968], [-3.276, 1.914, -9.97], [-4.671, -0.873, -9.972], [-6.374, -3.681, -8.136], [-1.586, 4.591, -8.132], [-4.793, 4.604, -8.131], [-1.583, -0.91, -8.13], [-6.382, 1.82, -8.062], [-4.757, -0.915, -8.064], [-3.201, 1.86, -8.063], [-3.186, 5.523, -7.494], [-1.583, 2.767, -7.458], [-4.781, -2.769, -7.458], [-0.005, 0.007, -7.458], [-4.797, 2.78, -7.436], [-6.38, -0.023, -7.437], [-3.161, 0.008, -7.438], [-4.783, -2.763, -5.515], [-6.378, -0.005, -5.501], [-3.182, 0.001, -5.501], [-4.785, 2.766, -5.5], [0.0, 0.003, -5.514], [-1.59, 2.761, -5.514], [-3.187, 5.523, -5.534], [-6.375, -3.681, -4.864], [-1.599, 4.602, -4.867], [-4.779, -0.922, -4.865], [-6.378, 1.841, -4.865], [-1.589, -0.925, -4.867], [-3.186, 1.844, -4.865], [-4.779, 4.608, -4.867], [-6.377, -3.682, -2.917], [-1.594, 4.602, -2.917], [-4.783, -0.92, -2.917], [-6.377, 1.841, -2.917], [-1.594, -0.92, -2.917], [-3.188, 1.841, -2.917], [-4.783, 4.602, -2.917], [-4.783, -2.761, -2.277], [-6.377, 0.0, -2.277], [-3.188, 0.0, -2.277], [-4.783, 2.761, -2.277], [0.0, 0.0, -2.277], [-1.594, 2.761, -2.277], [-3.188, 5.522, -2.277], [-4.783, -2.761, -0.32], [-6.377, 0.0, -0.32], [-3.188, 0.0, -0.32], [-4.783, 2.761, -0.32], [0.0, 0.0, -0.32], [-1.594, 2.761, -0.32], [-3.188, 5.522, -0.32], [-6.377, -3.682, 0.32], [-1.594, 4.602, 0.32], [-4.783, -0.92, 0.32], [-6.377, 1.841, 0.32], [-1.594, -0.92, 0.32], [-3.188, 1.841, 0.32], [-4.783, 4.602, 0.32], [-6.377, -3.682, 2.277], [-1.594, 4.602, 2.277], [-4.783, -0.92, 2.277], [-6.377, 1.841, 2.277], [-1.594, -0.92, 2.277], [-3.188, 1.841, 2.277], [-4.783, 4.602, 2.277], [-4.783, -2.761, 2.917], [-6.377, 0.0, 2.917], [-3.188, 0.0, 2.917], [-4.783, 2.761, 2.917], [0.0, 0.0, 2.917], [-1.594, 2.761, 2.917], [-3.188, 5.522, 2.917], [-4.793, -2.781, 4.891], [-6.389, 0.049, 4.994], [-3.201, -0.054, 4.818], [-4.773, 2.786, 4.95], [0.022, -0.022, 4.86], [-1.616, 2.803, 4.908], [-3.198, 5.505, 4.953], [-6.436, -3.684, 5.634], [-1.604, 4.624, 5.633], [-4.813, -0.934, 5.296], [-6.347, 1.913, 5.66], [-1.58, -0.923, 5.215], [-3.179, 1.798, 5.611], [-4.804, 4.613, 5.617], [-3.268, 0.602, 7.748], [-4.98, -2.426, 7.976], [-0.155, 0.603, 7.78], [-4.921, 4.899, 7.633], [-1.718, 4.91, 7.667], [-1.7, 3.152, 8.376], [-6.488, 2.176, 7.674], [-4.856, -0.532, 8.298], [-1.695, -0.472, 8.348], [-3.3, 2.263, 8.766], [-6.468, -3.254, 8.873], [-3.353, 5.824, 8.406], [-5.035, 3.164, 8.572], [-6.634, 0.439, 8.534], [-4.873, -0.521, 10.304], [-1.735, -0.512, 10.388], [-3.386, 2.197, 10.673], [-6.442, -3.316, 10.767], [-3.367, 5.845, 10.387], [-5.023, 3.271, 10.569], [-6.568, 0.374, 10.528], [-4.899, -2.266, 11.147], [-3.389, 0.305, 11.285], [-1.778, 2.915, 11.415], [-0.318, 0.365, 11.351], [-4.852, 5.035, 11.27], [-1.832, 4.999, 11.905], [-6.389, 2.214, 11.929], [-1.725, 1.203, 12.95], [-4.525, -1.192, 13.084], [-4.561, 4.88, 14.141], [-6.335, 0.48, 14.636], [-7.03, -1.891, 14.87], [-7.904, 2.278, 15.004], [-5.41, -3.727, 14.823], [-2.311, -1.061, 15.035], [-3.913, 0.875, 15.198], [-3.065, 3.184, 15.044], [-4.714, -1.503, 16.918], [-1.418, 1.392, 16.9], [-5.499, 2.809, 16.846], [-2.273, 5.454, 16.87], [-3.889, 0.88, 18.703], [-7.065, -1.872, 18.839], [-4.659, 5.026, 18.754], [-7.856, 2.258, 18.801], [-2.281, -0.952, 19.081], [-5.459, -3.723, 19.112], [-3.087, 3.175, 19.09], [-6.265, 0.43, 19.073], [-4.656, -1.406, 20.959], [-1.501, 1.332, 20.988], [-5.463, 2.731, 20.996], [-2.279, 5.486, 20.993]]}, "structure_relaxed_in_r2scan": {"lattice_angstrom": [[-1.594, 8.284, 0.0], [-6.377, -5.523, 0.0], [-2.923, 1.533, 37.895]], "species": ["Ga", "Ga", "Ga", "Ga", "Ga", "Ga", "Ga", "Ga", "Y", "Y", "Y", "Y", "N", "N", "N", "N", "N", "N", "N", "Ga", "Ga", "Ga", "Ga", "Ga", "Ga", "Ga", "N", "N", "N", "N", "N", "N", "N", "Ga", "Ga", "Ga", "Ga", "Ga", "Ga", "Ga", "N", "N", "N", "N", "N", "N", "N", "Ga", "Ga", "Ga", "Ga", "Ga", "Ga", "Ga", "N", "N", "N", "N", "N", "N", "N", "Ga", "Ga", "Ga", "Ga", "Ga", "Ga", "Ga", "N", "N", "N", "N", "N", "N", "N", "Ga", "Ga", "Ga", "Ga", "Ga", "Ga", "Ga", "N", "N", "N", "N", "N", "N", "N", "Ga", "Ga", "Ga", "Ga", "Ga", "Ga", "Ga", "N", "N", "N", "N", "N", "N", "N", "Ga", "Ga", "Ga", "Ga", "Ga", "Ga", "Ga", "Ga", "Ga", "Ga", "N", "N", "Ga", "N", "N", "N", "N", "N", "Ga", "Ga", "Ga", "Ga", "Ga", "Ga", "Ga", "N", "N", "N", "N", "N", "N", "N", "Ga", "Y", "Y", "Y", "Y", "Ga", "Ga", "Ga", "Ga", "Ga", "Ga", "Ga", "Ga", "Y", "Y", "Y", "Y", "Ga", "Ga", "Ga", "Ga", "Ga", "Ga", "Ga", "Ga", "Y", "Y", "Y", "Y"], "cartesian_positions_angstrom": [[-1.574, 3.681, -14.819], [-3.969, -3.234, -14.717], [-0.805, -0.459, -14.813], [-4.773, 0.917, -14.566], [-3.198, -0.917, -14.781], [-7.161, 0.479, -14.689], [-3.951, 3.194, -14.782], [-6.372, -3.685, -14.59], [-3.179, 5.504, -12.876], [-5.692, -1.43, -12.563], [-6.347, 2.9, -12.561], [-2.282, 1.3, -12.56], [-7.915, 2.751, -10.784], [-1.632, 2.719, -10.79], [-4.809, -2.706, -10.766], [-6.327, -0.069, -10.724], [-4.864, 2.764, -10.732], [-3.15, 0.071, -10.738], [-3.189, 5.523, -10.673], [-6.378, -3.681, -10.095], [-1.579, 4.561, -10.098], [-4.829, 4.618, -10.093], [-1.561, -0.889, -10.097], [-6.389, 1.736, -9.982], [-3.276, 1.905, -9.985], [-4.687, -0.877, -9.976], [-6.379, -3.682, -8.12], [-1.589, 4.592, -8.121], [-4.795, 4.604, -8.119], [-1.588, -0.911, -8.122], [-6.383, 1.823, -8.063], [-4.761, -0.914, -8.056], [-3.202, 1.855, -8.065], [-3.189, 5.522, -7.497], [-1.587, 2.765, -7.463], [-4.784, -2.77, -7.462], [-0.008, 0.005, -7.463], [-4.798, 2.778, -7.444], [-6.384, -0.021, -7.443], [-3.165, 0.005, -7.442], [-4.784, -2.763, -5.509], [-6.378, -0.005, -5.499], [-3.183, 0.002, -5.498], [-4.786, 2.764, -5.499], [-0.001, 0.002, -5.51], [-1.593, 2.761, -5.51], [-3.188, 5.523, -5.528], [-6.377, -3.682, -4.867], [-1.6, 4.602, -4.869], [-4.781, -0.922, -4.868], [-6.38, 1.84, -4.867], [-1.59, -0.925, -4.869], [-3.188, 1.844, -4.867], [-4.781, 4.607, -4.87], [-6.377, -3.682, -2.917], [-1.594, 4.602, -2.917], [-4.783, -0.92, -2.917], [-6.377, 1.841, -2.917], [-1.594, -0.92, -2.917], [-3.188, 1.841, -2.917], [-4.783, 4.602, -2.917], [-4.783, -2.761, -2.277], [-6.377, 0.0, -2.277], [-3.188, 0.0, -2.277], [-4.783, 2.761, -2.277], [0.0, 0.0, -2.277], [-1.594, 2.761, -2.277], [-3.188, 5.522, -2.277], [-4.783, -2.761, -0.32], [-6.377, 0.0, -0.32], [-3.188, 0.0, -0.32], [-4.783, 2.761, -0.32], [0.0, 0.0, -0.32], [-1.594, 2.761, -0.32], [-3.188, 5.522, -0.32], [-6.377, -3.682, 0.32], [-1.594, 4.602, 0.32], [-4.783, -0.92, 0.32], [-6.377, 1.841, 0.32], [-1.594, -0.92, 0.32], [-3.188, 1.841, 0.32], [-4.783, 4.602, 0.32], [-6.377, -3.682, 2.277], [-1.594, 4.602, 2.277], [-4.783, -0.92, 2.277], [-6.377, 1.841, 2.277], [-1.594, -0.92, 2.277], [-3.188, 1.841, 2.277], [-4.783, 4.602, 2.277], [-4.783, -2.761, 2.917], [-6.377, 0.0, 2.917], [-3.188, 0.0, 2.917], [-4.783, 2.761, 2.917], [0.0, 0.0, 2.917], [-1.594, 2.761, 2.917], [-3.188, 5.522, 2.917], [-4.798, -2.849, 4.791], [-6.368, 0.078, 4.915], [-3.237, -0.063, 4.81], [-4.757, 2.813, 4.934], [0.017, -0.047, 4.84], [-1.615, 2.831, 4.923], [-3.186, 5.524, 4.923], [-6.41, -3.692, 5.565], [-1.557, 4.705, 5.614], [-4.856, -1.023, 5.542], [-6.324, 1.926, 5.649], [-1.61, -0.9, 5.186], [-3.196, 1.784, 5.596], [-4.806, 4.668, 5.62], [-3.184, 0.819, 7.827], [-4.826, -1.913, 7.799], [-0.012, 0.843, 7.766], [-4.789, 5.126, 7.629], [-1.574, 5.179, 7.696], [-1.529, 3.432, 8.409], [-6.363, 2.381, 7.69], [-4.664, -0.161, 8.654], [-1.56, -0.222, 8.407], [-3.124, 2.537, 8.763], [-6.257, -2.94, 8.783], [-3.232, 6.052, 8.404], [-4.898, 3.411, 8.544], [-6.473, 0.69, 8.631], [-4.757, -0.216, 10.512], [-1.602, -0.247, 10.4], [-3.236, 2.468, 10.668], [-6.302, -3.04, 10.686], [-3.25, 6.099, 10.421], [-4.902, 3.496, 10.564], [-6.496, 0.657, 10.674], [-4.799, -2.022, 11.286], [-3.217, 0.591, 11.439], [-1.624, 3.204, 11.41], [-0.17, 0.653, 11.335], [-4.771, 5.279, 11.178], [-1.744, 5.274, 11.975], [-6.265, 2.503, 11.972], [-1.569, 1.481, 12.919], [-4.36, -1.016, 13.191], [-4.399, 5.112, 14.329], [-6.173, 0.678, 14.738], [-6.872, -1.68, 15.016], [-7.745, 2.492, 14.977], [-5.242, -3.521, 15.002], [-2.13, -0.835, 15.174], [-3.733, 1.085, 15.261], [-2.883, 3.391, 15.141], [-4.532, -1.266, 16.999], [-1.27, 1.551, 17.02], [-5.343, 2.942, 16.943], [-2.074, 5.695, 16.974], [-3.715, 1.076, 19.033], [-6.898, -1.687, 19.104], [-4.5, 5.218, 19.085], [-7.693, 2.45, 19.003], [-2.115, -0.763, 19.1], [-5.294, -3.529, 19.073], [-2.914, 3.382, 18.996], [-6.101, 0.611, 19.102], [-4.512, -1.228, 21.067], [-1.316, 1.534, 21.116], [-5.302, 2.907, 21.089], [-2.107, 5.678, 21.114]]}}, {"contact_face": "(10-11)", "contact_strains_percent": [2.1, -6.0], "area_angstrom2": 44.0, "formula": "Ga63N45Y13", "electron_barrier_eV": 0.76, "hole_barrier_eV": 2.39, "interface_energy_J_per_m2": 1.52, "rough_electron_barrier_at_the_opposite_face_eV": 0.9, "depth_of_the_deepest_atom_whose_bonding_differs_from_the_bulks_angstrom": 5.2, "k_mesh": [6, 4, 1], "largest_force_eV_per_angstrom": 0.068, "relaxation_settled": true, "thickest_mixed_layer_angstrom": 2.4, "contact_atoms": 31, "contact_atoms_over_3.6_angstrom_from_the_semiconductors": 22, "structure_from_the_learned_potential": {"lattice_angstrom": [[0.0, 5.523, 0.0], [-7.971, -2.761, 0.0], [-3.185, 1.226, 39.672]], "species": ["Ga", "Ga", "Y", "Y", "Ga", "Ga", "Y", "Y", "N", "N", "N", "N", "N", "Ga", "Ga", "Ga", "Ga", "Ga", "N", "N", "N", "N", "N", "Ga", "Ga", "Ga", "Ga", "Ga", "N", "N", "N", "N", "N", "Ga", "Ga", "Ga", "Ga", "Ga", "N", "N", "N", "N", "N", "Ga", "Ga", "Ga", "Ga", "Ga", "N", "N", "N", "N", "N", "Ga", "Ga", "Ga", "Ga", "Ga", "N", "N", "N", "N", "N", "Ga", "Ga", "Ga", "Ga", "Ga", "N", "N", "N", "N", "N", "Ga", "Ga", "Ga", "Ga", "Ga", "N", "N", "Ga", "Ga", "N", "N", "Ga", "Ga", "Ga", "N", "N", "N", "Ga", "N", "Ga", "Y", "Ga", "Ga", "N", "N", "Y", "Y", "Ga", "Ga", "Ga", "Ga", "Ga", "Y", "Y", "Ga", "Ga", "Ga", "Ga", "Y", "Y", "Ga", "Ga", "Ga", "Ga", "Y", "Y", "Ga", "Ga"], "cartesian_positions_angstrom": [[-5.968, -0.952, -15.501], [-2.078, 0.457, -15.42], [-0.849, 3.193, -15.234], [-4.872, 1.771, -15.224], [-7.684, -2.478, -14.634], [-3.654, -1.196, -14.478], [-6.085, -1.636, -12.294], [-1.759, 0.883, -12.267], [-0.005, 0.063, -10.86], [-1.607, 2.677, -10.772], [-4.84, 2.819, -10.728], [-6.348, -0.05, -10.716], [-3.13, 0.03, -10.706], [-6.403, 1.796, -10.113], [-1.568, 4.504, -10.081], [-3.274, 1.897, -10.024], [-7.969, -0.9, -9.99], [-4.69, -0.862, -9.97], [-6.387, 1.837, -8.147], [-1.577, 4.587, -8.136], [-3.202, 1.854, -8.093], [-7.97, -0.922, -8.078], [-4.763, -0.909, -8.061], [-7.965, 2.75, -7.463], [-4.802, 2.76, -7.454], [-6.373, 0.012, -7.451], [-3.16, 0.008, -7.453], [-1.6, 2.761, -7.446], [-6.376, 0.004, -5.511], [-3.178, 0.001, -5.512], [-4.788, 2.759, -5.512], [0.002, -0.003, -5.519], [-1.595, 2.763, -5.509], [0.002, 1.84, -4.867], [-4.779, -0.919, -4.868], [-6.378, 1.842, -4.86], [-1.59, 4.603, -4.861], [-3.19, 1.842, -4.864], [0.0, 1.841, -2.917], [-4.783, -0.92, -2.917], [-6.377, 1.841, -2.917], [-1.594, 4.602, -2.917], [-3.188, 1.841, -2.917], [-6.377, 0.0, -2.277], [-3.188, 0.0, -2.277], [-4.783, 2.761, -2.277], [0.0, 0.0, -2.277], [-1.594, 2.761, -2.277], [-6.377, 0.0, -0.32], [-3.188, 0.0, -0.32], [-4.783, 2.761, -0.32], [0.0, 0.0, -0.32], [-1.594, 2.761, -0.32], [0.0, 1.841, 0.32], [-4.783, -0.92, 0.32], [-6.377, 1.841, 0.32], [-1.594, 4.602, 0.32], [-3.188, 1.841, 0.32], [0.0, 1.841, 2.277], [-4.783, -0.92, 2.277], [-6.377, 1.841, 2.277], [-1.594, 4.602, 2.277], [-3.188, 1.841, 2.277], [-6.377, 0.0, 2.917], [-3.188, 0.0, 2.917], [-4.783, 2.761, 2.917], [0.0, 0.0, 2.917], [-1.594, 2.761, 2.917], [-6.374, 0.023, 4.88], [-3.194, -0.023, 4.899], [-4.757, 2.769, 4.872], [-0.048, 0.018, 4.857], [-1.584, 2.75, 4.903], [0.03, 1.856, 5.517], [-4.805, -0.907, 5.517], [-6.397, 1.878, 5.557], [-1.611, 4.576, 5.527], [-3.171, 1.81, 5.492], [-7.886, -1.025, 7.51], [-4.804, -1.017, 7.515], [-4.914, 2.58, 7.743], [-7.71, 2.537, 7.698], [-3.212, 1.709, 7.49], [-1.53, 4.472, 7.588], [-1.562, 2.548, 8.158], [-3.199, -0.143, 8.196], [-6.347, -0.21, 8.425], [-6.29, 1.767, 8.797], [-1.53, 2.24, 10.082], [-3.412, -0.206, 10.156], [-3.096, 1.498, 10.903], [-6.395, -0.359, 10.401], [-6.201, 1.646, 10.696], [-1.671, 4.243, 11.093], [-7.952, -1.15, 11.173], [-4.845, -1.063, 11.24], [-4.597, 2.506, 11.46], [-7.722, 2.477, 11.469], [-3.884, 3.013, 13.676], [-7.593, 2.188, 13.707], [-0.967, 2.29, 13.492], [-6.03, -0.375, 13.793], [-2.633, 0.363, 13.809], [-5.914, 3.463, 15.84], [-1.937, 4.694, 15.872], [-4.707, 0.576, 16.379], [-0.793, 1.888, 16.404], [-3.649, 3.31, 16.866], [-7.607, 1.957, 16.839], [-2.997, 1.817, 18.65], [-6.962, 0.448, 18.604], [-5.85, 3.22, 19.09], [-1.866, 4.592, 19.079], [-4.737, 0.466, 19.607], [-0.733, 1.854, 19.578], [-4.094, -1.035, 21.369], [-8.074, -2.404, 21.349], [-6.939, 0.332, 21.861], [-2.959, 1.704, 21.863], [-5.805, 3.056, 22.287], [-1.802, 4.431, 22.254]]}, "structure_relaxed_in_r2scan": {"lattice_angstrom": [[0.0, 5.523, 0.0], [-7.971, -2.761, 0.0], [-3.237, 1.249, 39.752]], "species": ["Ga", "Ga", "Y", "Y", "Ga", "Ga", "Y", "Y", "N", "N", "N", "N", "N", "Ga", "Ga", "Ga", "Ga", "Ga", "N", "N", "N", "N", "N", "Ga", "Ga", "Ga", "Ga", "Ga", "N", "N", "N", "N", "N", "Ga", "Ga", "Ga", "Ga", "Ga", "N", "N", "N", "N", "N", "Ga", "Ga", "Ga", "Ga", "Ga", "N", "N", "N", "N", "N", "Ga", "Ga", "Ga", "Ga", "Ga", "N", "N", "N", "N", "N", "Ga", "Ga", "Ga", "Ga", "Ga", "N", "N", "N", "N", "N", "Ga", "Ga", "Ga", "Ga", "Ga", "N", "N", "Ga", "Ga", "N", "N", "Ga", "Ga", "Ga", "N", "N", "N", "Ga", "N", "Ga", "Y", "Ga", "Ga", "N", "N", "Y", "Y", "Ga", "Ga", "Ga", "Ga", "Ga", "Y", "Y", "Ga", "Ga", "Ga", "Ga", "Y", "Y", "Ga", "Ga", "Ga", "Ga", "Y", "Y", "Ga", "Ga"], "cartesian_positions_angstrom": [[-5.936, -0.954, -15.516], [-2.052, 0.456, -15.442], [-0.83, 3.214, -15.277], [-4.83, 1.803, -15.285], [-7.675, -2.445, -14.599], [-3.641, -1.153, -14.446], [-6.009, -1.587, -12.338], [-1.77, 0.882, -12.296], [-0.015, 0.058, -10.838], [-1.609, 2.677, -10.757], [-4.835, 2.824, -10.712], [-6.345, -0.049, -10.703], [-3.138, 0.033, -10.694], [-6.407, 1.805, -10.138], [-1.57, 4.508, -10.093], [-3.269, 1.896, -10.029], [-7.97, -0.906, -10.004], [-4.694, -0.865, -9.964], [-6.389, 1.837, -8.141], [-1.581, 4.587, -8.126], [-3.203, 1.851, -8.081], [-7.972, -0.924, -8.069], [-4.767, -0.91, -8.046], [-7.966, 2.748, -7.472], [-4.806, 2.756, -7.461], [-6.378, 0.013, -7.458], [-3.161, 0.006, -7.458], [-1.6, 2.76, -7.454], [-6.376, 0.003, -5.505], [-3.178, 0.001, -5.505], [-4.79, 2.759, -5.506], [0.0, -0.003, -5.514], [-1.596, 2.762, -5.503], [0.0, 1.839, -4.874], [-4.78, -0.919, -4.875], [-6.38, 1.841, -4.866], [-1.59, 4.602, -4.867], [-3.191, 1.842, -4.87], [0.0, 1.841, -2.917], [-4.783, -0.92, -2.917], [-6.377, 1.841, -2.917], [-1.594, 4.602, -2.917], [-3.188, 1.841, -2.917], [-6.377, 0.0, -2.277], [-3.188, 0.0, -2.277], [-4.783, 2.761, -2.277], [0.0, 0.0, -2.277], [-1.594, 2.761, -2.277], [-6.377, 0.0, -0.32], [-3.188, 0.0, -0.32], [-4.783, 2.761, -0.32], [0.0, 0.0, -0.32], [-1.594, 2.761, -0.32], [0.0, 1.841, 0.32], [-4.783, -0.92, 0.32], [-6.377, 1.841, 0.32], [-1.594, 4.602, 0.32], [-3.188, 1.841, 0.32], [0.0, 1.841, 2.277], [-4.783, -0.92, 2.277], [-6.377, 1.841, 2.277], [-1.594, 4.602, 2.277], [-3.188, 1.841, 2.277], [-6.377, 0.0, 2.917], [-3.188, 0.0, 2.917], [-4.783, 2.761, 2.917], [0.0, 0.0, 2.917], [-1.594, 2.761, 2.917], [-6.367, 0.023, 4.872], [-3.187, -0.024, 4.891], [-4.753, 2.773, 4.864], [-0.052, 0.025, 4.841], [-1.582, 2.749, 4.896], [0.036, 1.856, 5.521], [-4.798, -0.906, 5.524], [-6.4, 1.883, 5.556], [-1.602, 4.576, 5.537], [-3.169, 1.809, 5.498], [-7.873, -1.019, 7.504], [-4.79, -1.013, 7.516], [-4.885, 2.596, 7.776], [-7.692, 2.544, 7.703], [-3.199, 1.712, 7.489], [-1.519, 4.478, 7.574], [-1.546, 2.553, 8.168], [-3.185, -0.137, 8.221], [-6.334, -0.202, 8.44], [-6.267, 1.785, 8.796], [-1.512, 2.23, 10.073], [-3.401, -0.218, 10.158], [-3.058, 1.464, 10.954], [-6.38, -0.377, 10.389], [-6.185, 1.628, 10.703], [-1.68, 4.208, 11.1], [-7.94, -1.165, 11.164], [-4.848, -1.058, 11.288], [-4.573, 2.497, 11.445], [-7.733, 2.455, 11.445], [-3.868, 2.958, 13.679], [-7.562, 2.152, 13.676], [-0.91, 2.239, 13.477], [-5.997, -0.4, 13.797], [-2.653, 0.333, 13.812], [-5.891, 3.398, 15.833], [-1.902, 4.615, 15.825], [-4.685, 0.522, 16.389], [-0.798, 1.831, 16.384], [-3.626, 3.259, 16.854], [-7.596, 1.904, 16.834], [-2.993, 1.802, 18.662], [-6.966, 0.44, 18.625], [-5.835, 3.202, 19.082], [-1.855, 4.568, 19.098], [-4.74, 0.46, 19.64], [-0.723, 1.815, 19.574], [-4.103, -1.035, 21.402], [-8.085, -2.401, 21.391], [-6.954, 0.326, 21.9], [-2.958, 1.701, 21.896], [-5.81, 3.038, 22.311], [-1.811, 4.422, 22.306]]}}, {"contact_face": "(10-11)", "contact_strains_percent": [1.8, 0.5], "area_angstrom2": 70.4, "formula": "Ga94N67Y20", "electron_barrier_eV": 1.25, "hole_barrier_eV": 1.9, "interface_energy_J_per_m2": 1.04, "rough_electron_barrier_at_the_opposite_face_eV": 0.57, "k_mesh": [4, 4, 1], "largest_force_eV_per_angstrom": 0.124, "relaxation_settled": true, "thickest_mixed_layer_angstrom": 1.0, "contact_atoms": 50, "contact_atoms_over_3.6_angstrom_from_the_semiconductors": 33, "structure_from_the_learned_potential": {"lattice_angstrom": [[-1.594, 8.284, 0.0], [-7.971, -2.761, 0.0], [0.378, -2.078, 37.574]], "species": ["Ga", "Ga", "Ga", "Y", "Y", "Y", "Ga", "Ga", "Ga", "Ga", "Ga", "Y", "Y", "Ga", "Y", "Y", "N", "N", "N", "N", "N", "N", "N", "N", "Ga", "Ga", "Ga", "Ga", "Ga", "Ga", "Ga", "Ga", "N", "N", "N", "N", "N", "N", "N", "N", "Ga", "Ga", "Ga", "Ga", "Ga", "Ga", "Ga", "Ga", "N", "N", "N", "N", "N", "N", "N", "N", "Ga", "Ga", "Ga", "Ga", "Ga", "Ga", "Ga", "Ga", "N", "N", "N", "N", "N", "N", "N", "N", "Ga", "Ga", "Ga", "Ga", "Ga", "Ga", "Ga", "Ga", "N", "N", "N", "N", "N", "N", "N", "N", "Ga", "Ga", "Ga", "Ga", "Ga", "Ga", "Ga", "Ga", "N", "N", "N", "N", "N", "N", "N", "N", "Ga", "Ga", "Ga", "Ga", "Ga", "Ga", "Ga", "Ga", "N", "N", "N", "N", "N", "N", "N", "N", "Ga", "Ga", "Ga", "Ga", "Ga", "Ga", "Ga", "Ga", "Ga", "N", "Ga", "N", "Ga", "N", "Ga", "N", "N", "N", "Ga", "Ga", "Ga", "N", "N", "Ga", "N", "Y", "Y", "N", "Ga", "Y", "Y", "Ga", "N", "Ga", "Ga", "Ga", "Ga", "Y", "Y", "Y", "Ga", "Ga", "Ga", "Ga", "Ga", "Ga", "Y", "Y", "Y", "Ga", "Ga", "Ga", "Ga", "Ga", "Ga", "Y", "Y", "Y", "Ga", "Ga", "Ga"], "cartesian_positions_angstrom": [[-8.391, 2.608, -15.856], [-6.151, 6.256, -15.897], [-2.522, 1.72, -15.89], [-7.295, -0.318, -15.839], [-3.12, 7.055, -15.591], [-5.345, 3.154, -15.469], [-8.06, 4.896, -15.031], [-4.434, 0.316, -14.905], [-2.088, 3.938, -14.729], [-8.055, -2.031, -13.767], [-4.021, 5.08, -13.61], [-6.519, 6.404, -12.847], [-2.569, 1.356, -12.684], [-5.288, 2.981, -12.637], [-7.637, 0.848, -12.456], [-1.702, 6.506, -12.251], [-8.007, 2.682, -10.865], [-1.563, 2.699, -10.854], [-3.194, 0.076, -10.774], [-6.396, -0.004, -10.787], [-6.375, 5.595, -10.722], [-4.795, 2.812, -10.699], [-3.122, 5.562, -10.709], [-1.578, 8.163, -10.696], [-4.751, 4.697, -10.123], [-7.964, -1.039, -10.089], [-4.776, -0.835, -10.028], [-7.892, 4.593, -10.042], [-1.621, 4.511, -10.03], [-6.366, 1.858, -10.021], [-3.257, 7.397, -9.985], [-3.204, 1.888, -9.969], [-4.775, 4.616, -8.147], [-7.966, -0.938, -8.139], [-4.781, -0.897, -8.103], [-7.949, 4.582, -8.112], [-6.377, 1.843, -8.107], [-1.586, 4.578, -8.108], [-3.19, 1.86, -8.072], [-3.207, 7.374, -8.068], [-6.359, 5.529, -7.471], [-9.553, 5.511, -7.461], [-3.189, 5.515, -7.461], [-6.387, -0.004, -7.458], [-4.792, 2.796, -7.451], [-7.974, 2.755, -7.449], [-1.569, 2.748, -7.439], [-3.197, 0.011, -7.42], [-6.38, -0.0, -5.518], [-7.97, 2.759, -5.514], [-3.19, 0.004, -5.493], [-4.786, 2.768, -5.514], [-6.375, 5.526, -5.525], [0.007, -0.002, -5.519], [-1.589, 2.758, -5.508], [-3.185, 5.519, -5.517], [-7.968, -0.925, -4.86], [-1.593, 4.602, -4.862], [-4.786, -0.921, -4.862], [-6.376, 1.84, -4.863], [-7.965, 4.603, -4.866], [-3.182, 7.362, -4.865], [-3.19, 1.847, -4.86], [-4.782, 4.609, -4.863], [-7.971, -0.92, -2.917], [-1.594, 4.602, -2.917], [-4.783, -0.92, -2.917], [-6.377, 1.841, -2.917], [-7.971, 4.602, -2.917], [-3.188, 7.363, -2.917], [-3.188, 1.841, -2.917], [-4.783, 4.602, -2.917], [-6.377, 0.0, -2.277], [-7.971, 2.761, -2.277], [-3.188, 0.0, -2.277], [-4.783, 2.761, -2.277], [-6.377, 5.522, -2.277], [0.0, 0.0, -2.277], [-1.594, 2.761, -2.277], [-3.188, 5.522, -2.277], [-6.377, 0.0, -0.32], [-7.971, 2.761, -0.32], [-3.188, 0.0, -0.32], [-4.783, 2.761, -0.32], [-6.377, 5.522, -0.32], [0.0, 0.0, -0.32], [-1.594, 2.761, -0.32], [-3.188, 5.522, -0.32], [-7.971, -0.92, 0.32], [-1.594, 4.602, 0.32], [-4.783, -0.92, 0.32], [-6.377, 1.841, 0.32], [-7.971, 4.602, 0.32], [-3.188, 7.363, 0.32], [-3.188, 1.841, 0.32], [-4.783, 4.602, 0.32], [-7.971, -0.92, 2.277], [-1.594, 4.602, 2.277], [-4.783, -0.92, 2.277], [-6.377, 1.841, 2.277], [-7.971, 4.602, 2.277], [-3.188, 7.363, 2.277], [-3.188, 1.841, 2.277], [-4.783, 4.602, 2.277], [-6.377, 0.0, 2.917], [-7.971, 2.761, 2.917], [-3.188, 0.0, 2.917], [-4.783, 2.761, 2.917], [-6.377, 5.522, 2.917], [0.0, 0.0, 2.917], [-1.594, 2.761, 2.917], [-3.188, 5.522, 2.917], [-6.36, -0.02, 4.908], [-7.93, 2.744, 4.958], [-3.169, 0.018, 4.849], [-4.83, 2.716, 4.906], [-6.394, 5.488, 4.841], [0.034, 0.036, 4.869], [-1.666, 2.801, 4.805], [-3.183, 5.537, 5.031], [-8.008, -0.869, 5.561], [-1.53, 4.574, 5.482], [-4.749, -0.957, 5.588], [-6.363, 1.76, 5.664], [-7.985, 4.609, 5.542], [-3.149, 7.478, 5.468], [-3.213, 1.852, 5.485], [-4.853, 4.54, 5.453], [-3.186, 5.54, 7.451], [-4.819, 4.598, 7.468], [-3.368, -0.112, 7.768], [-7.922, 4.676, 7.53], [-6.351, 5.826, 7.762], [-3.144, 1.801, 7.484], [-1.212, 2.435, 7.614], [-3.148, 7.425, 7.518], [-1.552, 4.551, 7.703], [-4.61, -0.957, 8.989], [-4.649, 2.796, 8.286], [-9.499, 5.328, 8.56], [-7.87, 2.843, 8.352], [-8.007, -1.046, 8.941], [-6.298, 1.742, 7.792], [-6.348, 0.004, 8.905], [-4.343, 3.152, 10.207], [-2.278, 4.638, 10.231], [-4.322, -0.833, 11.167], [-6.311, 0.131, 10.877], [-8.428, 4.321, 10.831], [-8.116, -1.159, 11.222], [-6.319, 2.184, 11.344], [-5.0, 4.757, 11.313], [-1.586, 3.276, 11.674], [-3.233, 2.116, 11.615], [-2.206, 7.002, 13.191], [-6.109, -0.501, 13.715], [-4.444, 3.362, 13.598], [-1.439, 3.988, 13.789], [-7.222, 4.872, 13.765], [-3.4, 0.57, 14.175], [-4.215, 5.818, 14.069], [-8.247, -1.742, 14.298], [-6.338, 1.922, 14.338], [-7.515, 2.734, 16.294], [-5.312, 6.43, 16.253], [-1.53, 1.78, 16.32], [-4.48, 3.453, 16.598], [-2.322, 7.082, 16.529], [-6.562, -0.164, 16.71], [-7.263, 5.091, 16.888], [-3.492, 0.46, 17.112], [-1.46, 4.145, 16.974], [-4.752, 1.168, 19.048], [-2.646, 4.856, 18.965], [-8.533, 5.789, 18.829], [-1.756, 1.911, 19.415], [-7.6, 2.804, 19.366], [-5.497, 6.45, 19.408], [-4.556, 3.503, 19.7], [-2.479, 7.218, 19.653], [-6.722, -0.149, 19.705]]}, "structure_relaxed_in_r2scan": {"lattice_angstrom": [[-1.594, 8.284, 0.0], [-7.971, -2.761, 0.0], [0.868, -1.799, 37.311]], "species": ["Ga", "Ga", "Ga", "Y", "Y", "Y", "Ga", "Ga", "Ga", "Ga", "Ga", "Y", "Y", "Ga", "Y", "Y", "N", "N", "N", "N", "N", "N", "N", "N", "Ga", "Ga", "Ga", "Ga", "Ga", "Ga", "Ga", "Ga", "N", "N", "N", "N", "N", "N", "N", "N", "Ga", "Ga", "Ga", "Ga", "Ga", "Ga", "Ga", "Ga", "N", "N", "N", "N", "N", "N", "N", "N", "Ga", "Ga", "Ga", "Ga", "Ga", "Ga", "Ga", "Ga", "N", "N", "N", "N", "N", "N", "N", "N", "Ga", "Ga", "Ga", "Ga", "Ga", "Ga", "Ga", "Ga", "N", "N", "N", "N", "N", "N", "N", "N", "Ga", "Ga", "Ga", "Ga", "Ga", "Ga", "Ga", "Ga", "N", "N", "N", "N", "N", "N", "N", "N", "Ga", "Ga", "Ga", "Ga", "Ga", "Ga", "Ga", "Ga", "N", "N", "N", "N", "N", "N", "N", "N", "Ga", "Ga", "Ga", "Ga", "Ga", "Ga", "Ga", "Ga", "Ga", "N", "Ga", "N", "Ga", "N", "Ga", "N", "N", "N", "Ga", "Ga", "Ga", "N", "N", "Ga", "N", "Y", "Y", "N", "Ga", "Y", "Y", "Ga", "N", "Ga", "Ga", "Ga", "Ga", "Y", "Y", "Y", "Ga", "Ga", "Ga", "Ga", "Ga", "Ga", "Y", "Y", "Y", "Ga", "Ga", "Ga", "Ga", "Ga", "Ga", "Y", "Y", "Y", "Ga", "Ga", "Ga"], "cartesian_positions_angstrom": [[-8.474, 2.636, -15.904], [-6.247, 6.333, -15.934], [-2.67, 1.744, -15.898], [-7.373, -0.344, -15.851], [-3.199, 7.087, -15.552], [-5.395, 3.205, -15.508], [-8.061, 4.882, -14.997], [-4.5, 0.338, -14.832], [-2.031, 3.897, -14.682], [-7.982, -2.029, -13.683], [-3.97, 5.016, -13.614], [-6.437, 6.367, -12.854], [-2.542, 1.433, -12.698], [-5.302, 3.002, -12.639], [-7.458, 0.911, -12.587], [-1.699, 6.47, -12.259], [-8.011, 2.686, -10.831], [-1.587, 2.69, -10.795], [-3.199, 0.073, -10.759], [-6.397, 0.005, -10.782], [-6.371, 5.587, -10.702], [-4.793, 2.814, -10.697], [-3.124, 5.563, -10.679], [-1.585, 8.166, -10.678], [-4.748, 4.685, -10.119], [-7.969, -1.018, -10.119], [-4.782, -0.838, -10.042], [-7.901, 4.591, -10.049], [-1.613, 4.501, -10.036], [-6.369, 1.86, -10.036], [-3.263, 7.4, -9.994], [-3.214, 1.876, -9.973], [-4.777, 4.615, -8.125], [-7.966, -0.937, -8.133], [-4.785, -0.9, -8.095], [-7.952, 4.582, -8.101], [-6.379, 1.842, -8.103], [-1.586, 4.579, -8.09], [-3.196, 1.855, -8.06], [-3.207, 7.372, -8.058], [-6.364, 5.529, -7.476], [-9.555, 5.514, -7.474], [-3.188, 5.515, -7.466], [-6.39, -0.006, -7.468], [-4.794, 2.792, -7.455], [-7.974, 2.753, -7.454], [-1.572, 2.745, -7.449], [-3.2, 0.007, -7.426], [-6.381, 0.001, -5.515], [-7.971, 2.759, -5.507], [-3.192, 0.003, -5.489], [-4.788, 2.767, -5.508], [-6.375, 5.526, -5.518], [0.006, -0.003, -5.517], [-1.59, 2.755, -5.503], [-3.185, 5.52, -5.51], [-7.968, -0.926, -4.865], [-1.594, 4.6, -4.866], [-4.788, -0.921, -4.866], [-6.378, 1.84, -4.866], [-7.967, 4.603, -4.871], [-3.184, 7.362, -4.87], [-3.191, 1.846, -4.864], [-4.783, 4.608, -4.867], [-7.971, -0.92, -2.917], [-1.594, 4.602, -2.917], [-4.783, -0.92, -2.917], [-6.377, 1.841, -2.917], [-7.971, 4.602, -2.917], [-3.188, 7.363, -2.917], [-3.188, 1.841, -2.917], [-4.783, 4.602, -2.917], [-6.377, 0.0, -2.277], [-7.971, 2.761, -2.277], [-3.188, 0.0, -2.277], [-4.783, 2.761, -2.277], [-6.377, 5.522, -2.277], [0.0, 0.0, -2.277], [-1.594, 2.761, -2.277], [-3.188, 5.522, -2.277], [-6.377, 0.0, -0.32], [-7.971, 2.761, -0.32], [-3.188, 0.0, -0.32], [-4.783, 2.761, -0.32], [-6.377, 5.522, -0.32], [0.0, 0.0, -0.32], [-1.594, 2.761, -0.32], [-3.188, 5.522, -0.32], [-7.971, -0.92, 0.32], [-1.594, 4.602, 0.32], [-4.783, -0.92, 0.32], [-6.377, 1.841, 0.32], [-7.971, 4.602, 0.32], [-3.188, 7.363, 0.32], [-3.188, 1.841, 0.32], [-4.783, 4.602, 0.32], [-7.971, -0.92, 2.277], [-1.594, 4.602, 2.277], [-4.783, -0.92, 2.277], [-6.377, 1.841, 2.277], [-7.971, 4.602, 2.277], [-3.188, 7.363, 2.277], [-3.188, 1.841, 2.277], [-4.783, 4.602, 2.277], [-6.377, 0.0, 2.917], [-7.971, 2.761, 2.917], [-3.188, 0.0, 2.917], [-4.783, 2.761, 2.917], [-6.377, 5.522, 2.917], [0.0, 0.0, 2.917], [-1.594, 2.761, 2.917], [-3.188, 5.522, 2.917], [-6.375, -0.007, 4.885], [-7.985, 2.744, 4.867], [-3.175, -0.005, 4.861], [-4.792, 2.754, 4.854], [-6.377, 5.538, 4.842], [-0.012, 0.021, 4.862], [-1.569, 2.777, 4.882], [-3.173, 5.527, 4.885], [-7.965, -0.92, 5.57], [-1.595, 4.603, 5.576], [-4.767, -0.913, 5.522], [-6.39, 1.835, 5.518], [-7.976, 4.604, 5.439], [-3.178, 7.374, 5.533], [-3.171, 1.844, 5.466], [-4.791, 4.606, 5.456], [-3.312, 5.54, 8.112], [-4.824, 4.602, 7.376], [-3.155, 0.084, 8.184], [-7.972, 4.599, 7.332], [-6.41, 5.503, 8.07], [-3.171, 1.863, 7.367], [-1.632, 2.713, 8.258], [-3.171, 7.386, 7.504], [-1.619, 4.614, 7.627], [-4.759, -0.915, 7.491], [-4.766, 2.759, 7.996], [-9.493, 5.471, 8.187], [-7.939, 2.84, 8.172], [-7.969, -0.937, 7.546], [-6.402, 1.838, 7.478], [-6.358, 0.002, 8.17], [-4.582, 2.788, 9.88], [-1.749, 5.501, 10.835], [-4.38, -1.048, 10.658], [-6.22, -0.041, 10.102], [-7.667, 4.758, 10.28], [-8.061, -0.845, 11.041], [-6.262, 1.949, 11.124], [-4.61, 4.548, 10.583], [-0.434, 4.062, 11.67], [-3.03, 1.698, 10.424], [-1.736, 7.28, 13.236], [-5.647, -0.292, 13.432], [-3.851, 3.655, 13.103], [-0.836, 4.237, 13.793], [-6.771, 5.084, 13.569], [-2.902, 0.766, 13.666], [-3.682, 5.985, 13.954], [-7.784, -1.471, 14.097], [-5.635, 2.171, 14.141], [-7.06, 3.008, 15.965], [-4.982, 6.731, 15.927], [-1.197, 2.069, 15.995], [-3.992, 3.751, 16.303], [-1.927, 7.354, 16.353], [-6.115, 0.048, 16.396], [-6.771, 5.284, 16.756], [-3.037, 0.708, 16.817], [-0.89, 4.349, 16.869], [-4.373, 1.49, 18.685], [-2.259, 5.165, 18.679], [-8.175, 6.095, 18.546], [-1.347, 2.165, 19.177], [-7.165, 3.103, 19.133], [-5.073, 6.762, 19.108], [-4.114, 3.782, 19.449], [-2.038, 7.472, 19.467], [-6.256, 0.123, 19.444]]}}], "notes_on_the_results": {"notes": ["in 2 of its 4 cells the two crystals have mixed, so the interface isn't abrupt: the barrier there is that of the mixed layer found, and not of the contact's own crystal and face, and the interface energy includes the heat of that reaction, as far as this thin cell and short search let it go", "the search could add or remove atoms at the chemical potentials given, as if from a reservoir, and the interface energy includes what that gained; had the two crystals been their only source, with pure elements left over, the same cells would give 2.06 J/m², or less if those elements reacted in turn"]}, "run_times": ["structure search with the learned potential PET-MAD, 4 runs (121 to 181 atoms): 377 to 893 s each on 16 vCPUs (AMD EPYC, Intel Xeon).", "r²SCAN relaxation in our DFT code, 4 runs (121 to 181 atoms): 402 to 818 s each on 16 vCPUs (AMD EPYC).", "r²SCAN single point in our DFT code (164 atoms): 849 s on 16 vCPUs (AMD EPYC).", "r²SCAN single point in our DFT code, 3 runs (121 to 181 atoms): 174 to 307 s each on 16 vCPUs (AMD EPYC, Intel Xeon)."]}